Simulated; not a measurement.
{"formula": "Ta2VS6", "space_group": "Cm", "property": "relaxed structure and formation energy", "method": {"name": "r²SCAN+rVV10", "program": "dft", "known_error": "On layered crystals in our tests, it missed measured formation enthalpies by 0.08 eV per atom and volumes by 1.9% on average. Its competing phases and elements may have used one too. Put on one zero, their energies agreed within 0.13 meV per atom in nine of ten, but about one magnetic run in fifty ended in another state."}, "notes": ["A learned potential took the relaxation's first steps, and DFT finished it. No distortion of lower symmetry was looked for, except any that an order of spins or orbitals brings, so the crystal may be unstable against one.", "The values with spin–orbit coupling rest on a further run, with no atom moved and the spins started along c. All the others leave it out.", "The hull is built from a list of measured and predicted phases of these elements, in the same method. Most of those were relaxed by a learned potential and then loosely by DFT, which in a few left the potential's cell as it was.", "In our tests the cohesive energies of 22 transition metals missed by 0.4 eV per atom on average, and a compound carries its elements' errors in proportion.", "A label such as S1 counts that element's sites, in the structure's order.", "The formation energy is relative to bcc Ta, bcc V and orthorhombic S₈.", "Its gap is called direct or indirect in the zone of the magnetic cell, which is 4 times as large as the crystal's primitive cell and folds its bands.", "Without a U, the gap in r²SCAN+rVV10 of a compound with moments on an open d shell can be several times too narrow.", "r²SCAN+rVV10 can choose the wrong magnetic order, or give one to a crystal that really has none."], "caution": "Some of these results are doubtful; see the notes after them.", "structure": {"cell": {"a": 5.707, "b": 9.878, "c": 6.416, "beta": 107.26}, "sites": [["Ta", "4b", 0, 0.1667, 0], ["V", "2a", 0.5002, 0, 0.0005], ["S", "2a", 0.7457, 0, 0.7504], ["S", "2a", 0.9126, 0, 0.2508], ["S", "4b", 0.2524, 0.1644, 0.7503], ["S", "4b", 0.4193, 0.1645, 0.2506]], "relaxed_in": "r²SCAN+rVV10", "before_relaxation": {"source": "a calculated one, made by putting other elements into a structure from the Materials Project or the Crystallography Open Database and relaxing it with the learned potential PET-OMat", "space_group": "Cm", "cell": {"a": 5.724, "b": 9.919, "c": 7.491, "beta": 104.54}, "sites": [["Ta", "4b", 0, 0.1666, 0], ["V", "2a", 0.5002, 0, 0.0001], ["S", "2a", 0.7558, 0, 0.7881], ["S", "2a", 0.8947, 0, 0.2116], ["S", "4b", 0.2682, 0.1626, 0.7885], ["S", "4b", 0.407, 0.1627, 0.2117]]}}, "values": {"formation_energy_eV_per_atom": -1.172, "energy_above_hull_meV_per_atom": 17, "cohesive_energy_eV_per_atom": 5.62, "band_gap_eV": 0.52, "gap_is_direct": false, "least_direct_gap_eV": 0.57, "density_g_per_cm3": 5.82, "volume_Å3_per_atom": 19.19, "magnetic_order": "antiferromagnetic", "kind_of_order_is_decided_in_this_method": true, "net_moment_μB_per_formula_unit": 0.0, "formation_energy_with_spin_orbit_eV_per_atom": -1.169, "band_gap_with_spin_orbit_eV": 0.46, "dimensions_of_bonding": 2, "is_polar": true, "nearest_neighbours_Å": {"V–S": 2.42, "Ta–S": 2.45}, "neighbours": {"Ta": "6 S (5 at 2.45 and 1 at 2.46 Å), 3 V at 3.29 Å and 3 Ta at 3.29 Å [TaS₆ trigonal prism]", "V": "6 S at 2.42 Å and 6 Ta at 3.29 Å [VS₆ trigonal prism]", "S1": "1 V at 2.42 Å and 2 Ta at 2.45 Å", "S2": "1 V at 2.42 Å and 2 Ta at 2.45 Å", "S3": "1 V at 2.42 Å and 2 Ta at 2.45 Å", "S4": "1 V at 2.42 Å and 2 Ta at 2.45 and 2.46 Å"}, "lowest_mixture_of_other_formulas": [{"formula": "TaVS4", "space_group": "Pmn2_1", "share_of_atoms": 0.533, "formation_energy_eV_per_atom": -1.155, "structure_is_from": "our own calculations"}, {"formula": "Ta4VS8", "space_group": "P6_3/mmc", "share_of_atoms": 0.289, "formation_energy_eV_per_atom": -1.348, "structure_is_by_analogy": true}, {"formula": "TaS3", "space_group": "P2_1/m", "share_of_atoms": 0.178, "formation_energy_eV_per_atom": -0.964, "structure_is_from": "the Materials Project"}], "energy_above_that_mixture_meV_per_atom": 5}, "notes_on_the_results": {"notes": ["Through its 6 S, Ta shares edges with 3 Ta and 3 V. Through its 6 S, V shares edges with 6 Ta.", "The strongest bonds, judged by their lengths, form layers, and the shortest contact between those is S–S at 3.58 Å.", "The crystal lies 17 meV per atom above another structure of this formula, one from Alexandria in space group C2/m. That structure has a formation energy of −1.189 eV per atom and 20.0 Å³ per atom, and is listed with 9 atoms in its primitive cell. On its own mesh of k-points, that structure's gap is zero in r²SCAN+rVV10 (a full calculation may find another magnetic order, and a gap that differs by about 1 eV).", "A non-collinear magnetic order, of which none was calculated, is likely to be lower."]}, "run_times": {"relaxation_and_ground_state": ["r²SCAN+rVV10 single point, 7 runs (9 atoms, spin-polarised): from 8 s (45 k-points) to 32 s (294 k-points, light settings) on 4 vCPUs, summing to 2.7 min.", "r²SCAN+rVV10 single point, 13 runs (light settings): from 8 s (9 atoms, 294 k-points) to 57 s (36 atoms, 72 k-points, spin-polarised) on 16 vCPUs, summing to 5.8 min.", "r²SCAN+rVV10 single point, 2 runs (18 atoms, 120 k-points, spin-polarised, light settings): 3 to 4 s each on one H100 GPU.", "r²SCAN+rVV10 relaxation, 5 runs (spin-polarised): from 24 s (9 atoms, 100 k-points, 9 steps) to 46 s (36 atoms, 32 k-points, 6 steps) on 16 vCPUs (AMD EPYC), summing to 2.7 min.", "r²SCAN+rVV10 relaxation (9 atoms, 5×5×5 k-mesh, spin-polarised, 3 steps): 20 s on 4 vCPUs (AMD EPYC 9R45).", "r²SCAN+rVV10 relaxation (36 atoms, 72 k-points, spin-polarised, 2 steps): 6 s on one H100 GPU.", "r²SCAN+rVV10 single point with band energies (36 atoms, 72 k-points, bands at 143 k-points, spin-polarised): 10 s on one H100 GPU.", "r²SCAN+rVV10 single point with band energies, 3 runs (36 atoms, spin-polarised): from 39 s (24 k-points, bands at 15 k-points) to 2.9 min (72 k-points, bands at 91 k-points) on 16 vCPUs (AMD EPYC), summing to 5.3 min.", "r²SCAN+rVV10+SOC single point with band energies (36 atoms, 24 k-points, bands at 15 k-points): 9.9 min on 16 vCPUs (AMD EPYC).", "Together these used 6.5 vCPU-hours and 24 s of an H100."]}}